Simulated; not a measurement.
{"formula": "Sr2GaSiP", "space_group": "P2_1/m", "property": "effective masses", "method": {"name": "r²SCAN+rVV10 without spin–orbit coupling or phonons, as the bare bands' conductivity masses, averaged over each edge's carriers at 300 K", "program": "The DFT code and BoltzTraP2 26.3.1"}, "notes": ["A carrier's mass is the harmonic mean over directions.", "The distance to the next band is the least at one k-point, among the states within 0.1 eV of the edge.", "Coordinates of k are in the reciprocal axes of the conventional cell."], "caution": "Some of these results are doubtful; see the notes after them.", "structure": {"cell": {"a": 7.446, "b": 4.199, "c": 9.317, "beta": 107.5}, "sites": [["Sr", "2e", 0.1842, 0.25, 0.4029], ["Sr", "2e", 0.231, 0.25, 0.964], ["Ga", "2e", 0.5024, 0.25, 0.7344], ["Si", "2e", 0.68, 0.25, 0.3004], ["P", "2e", 0.823, 0.25, 0.8232]], "relaxed_in": "r²SCAN+rVV10", "starting_structure": "a calculated one from the Alexandria database"}, "values": {"electron_mass_mₑ": 0.45, "electron_masses_by_direction_mₑ": {"along b": 0.28, "at 19° from [101]": 0.44, "at 5° from [10−1]": 1.3}, "electron_density_of_states_mass_mₑ": 1.6, "effective_density_of_conduction_states_at_300_K_per_cm3": 4.9e+19, "conduction_bottom_at": "near k = (0.33, 0.45, −0.28)", "distance_to_the_next_conduction_band_eV": 0.0, "hole_mass_mₑ": 0.26, "hole_masses_by_direction_mₑ": {"along b": 0.11, "at 5° from the normal to the ab plane": 0.76, "at 5° from a": 1.5}, "hole_density_of_states_mass_mₑ": 0.46, "effective_density_of_valence_states_at_300_K_per_cm3": 7.9e+18, "valence_top_at": "Γ", "distance_to_the_next_valence_band_eV": 0.47}, "ground_state": {"method": "r²SCAN+rVV10", "program": "dft", "energy_above_hull_meV_per_atom": 102, "magnetic_order": "none"}, "notes_on_the_results": {"notes": ["The gap of these bands, 0.13 eV, is well under HSE06's with spin–orbit coupling, 0.44, so a light band's mass is probably too light.", "The remaining notes are on the crystal's structure and ground state.", "In r²SCAN+rVV10, a gap as narrow as this crystal's is often half the real one, or less."], "on_the_method": {"known_error": "These bands' gap is far from HSE06's, which our tests don't cover, and a light band's mass can then be off by a factor of two or more."}}, "run_times": {"this_property": ["r²SCAN+rVV10 single point with band energies, 6 runs (10 atoms, 90 k-points): from 7 s (bands at 245 k-points) to 14 s (bands at 320 k-points) on 16 vCPUs (AMD EPYC), summing to 66 s.", "r²SCAN+rVV10 single point with band energies (10 atoms, 90 k-points, bands at 1 k-point): 12 s on 4 vCPUs (AMD EPYC).", "BoltzTraP2, band interpolation and Boltzmann transport (10 atoms, 3 bands, 706 irreducible k-points): 23 s on 4 vCPUs (Intel Xeon).", "Together these used 20 vCPU-minutes."]}}